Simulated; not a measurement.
{"formula": "V4ZnSnC2", "space_group": "P-6m2", "property": "plasma frequency and Fermi velocity", "method": {"name": "r²SCAN", "program": "The DFT code and BoltzTraP2 26.3.1", "known_error": "In our tests on 28 metals, its plasma frequencies missed the measured ones by 13% in the median and were mostly too high, most of all in the magnets Fe and FeSn, at 1.7 and 2.6 times the measured."}, "notes": ["BoltzTraP2 interpolated the bands from 1449 irreducible k-points. The sums over the Fermi surface are at 300 K, without spin–orbit coupling, averaged over magnetic domains. The plasma frequency is Drude's, unscreened. All electrons are taken to have one mean free path λ, which isn't calculated. Correlations that make electrons heavier are left out.", "These are the figures of the magnetic order that is given, and can change much with that order.", "The remaining notes are on the crystal's structure and ground state.", "r²SCAN puts grey tin, the reference for Sn, about 0.1 eV per atom too far below white tin, the metal (against the real difference in Mehl et al., arXiv:2010.07168). So a metal's formation energy can be about 0.1 eV too high for each Sn atom, as our fit to measured intermetallics also finds, with a wide scatter. That changes its energy above the hull only where elemental Sn is a competing phase."], "caution": "The crystal's structure or ground state is in some doubt; see the notes after the results.", "values": {"plasma_frequency_eV": 2.25, "rms_fermi_velocity_1e5_m_per_s": 2.49, "resistivity_times_mean_free_path_1e-16_ohm_m2": 26.6, "lowest_plasma_frequency_eV": 0.89, "highest_plasma_frequency_eV": 2.68, "resistivity_times_mean_free_path_along_best_axis_1e-16_ohm_m2": 19.1, "resistivity_times_mean_free_path_along_worst_axis_1e-16_ohm_m2": 121}, "structure": {"cell": {"a": 2.998, "c": 13.032}, "sites": [["V", "2g", 0, 0, 0.3255], ["V", "2h", "1/3", "2/3", 0.1633], ["Zn", "1a", 0, 0, 0], ["Sn", "1d", "1/3", "2/3", 0.5], ["C", "2i", "2/3", "1/3", 0.2425]], "relaxed_in": "r²SCAN", "starting_structure": "a calculated one from the Open Quantum Materials Database"}, "ground_state": {"method": "r²SCAN", "program": "dft", "energy_above_hull_meV_per_atom": 51, "magnetic_order": "antiferromagnetic"}, "notes_on_the_results": {"notes": ["The plasma frequency is 2.68 eV in the ab plane and 0.89 along c, with a root mean square of 2.25. On their own k-mesh, these sums have 0.40 states per eV and atom at the Fermi level.", "The resistivity times λ is 19.1 × 10⁻¹⁶ Ω m² in the ab plane and 121 along c, with a harmonic mean of 26.6.", "The remaining notes are on the crystal's structure and ground state.", "DFT often gives a metal weak moments that the real one lacks, so this one's may not be real."]}, "run_times": {"this_property": ["r²SCAN single point with band energies, 9 runs (16 atoms, 648 k-points, spin-polarised): from 50 s (bands at 98 k-points) to 2.2 min (bands at 483 k-points) on 16 vCPUs (AMD EPYC), summing to 15 min.", "BoltzTraP2, band interpolation and Boltzmann transport, 4 runs (16 atoms, 16 bands): from 5 s (98 irreducible k-points) to 12 s (1,449 irreducible k-points) on 4 vCPUs (AMD EPYC), summing to 30 s.", "Together these used 4.1 vCPU-hours."]}}